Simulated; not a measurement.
{"formula": "Hg3SiSe2F6", "space_group": "P-3m1", "property": "electric field gradients and quadrupole couplings", "method": {"name": "r²SCAN+rVV10", "program": "dft", "known_error": "These runs use's own PAW data, which differ from the ground state's."}, "notes": ["The gradients are for atoms at rest. Vzz is the tensor's principal value of largest size. A coupling is the size of eQVzz/h, for the isotope's tabulated quadrupole moment Q (Stone, IAEA, INDC(NDS)-0833, 2021).", "Spin–orbit coupling is left out, which can move the gradients at and beside Hg. In our tests it moved some heavy elements' by next to nothing, and Bi's in Bi₂Se₃ by over half.", "We haven't compared a gradient at Hg with measurement, so the known error doesn't cover it.", "The remaining notes are on the crystal's structure and ground state.", "The gap of a halide in r²SCAN+rVV10 is typically 25 to 35% too narrow, by our tests."], "values": {"sites": {"Hg": {"Vzz_1e21_V_per_m2": -63.5, "asymmetry": 0.3, "Vzz_axis": "towards a neighbouring Se", "isotope": "201Hg", "quadrupole_coupling_size_MHz": 595, "highest_NQR_line_MHz": 302}, "Si": {"Vzz_1e21_V_per_m2": 0.2, "asymmetry": 0.0}, "Se": {"Vzz_1e21_V_per_m2": -7.41, "asymmetry": 0.0}, "F": {"Vzz_1e21_V_per_m2": 11.6, "asymmetry": 0.2}}}, "structure": {"cell": {"a": 7.387, "c": 4.465}, "sites": [["Hg", "3e", 0.5, 0, 0], ["Si", "1b", 0, 0, 0.5], ["Se", "2d", "1/3", "2/3", 0.282], ["F", "6i", 0.109, 0.891, 0.2837]], "relaxed_in": "r²SCAN+rVV10", "starting_structure": "a calculated one, made by putting other elements into a structure from the Materials Project or the Crystallography Open Database and relaxing it with the learned potential PET-OMat"}, "ground_state": {"method": "r²SCAN+rVV10", "program": "dft", "energy_above_hull_meV_per_atom": 84, "magnetic_order": "none"}, "notes_on_the_results": {"notes": ["The remaining notes are on the crystal's structure and ground state.", "The crystal lies 84 meV per atom above another structure of this formula, one from our own calculations in space group P-3m1 too but with its atoms arranged differently."]}, "run_times": {"this_property": ["r²SCAN+rVV10 single point with electric field gradients (12 atoms, 243 k-points): 18 s on 4 vCPUs (Intel Xeon)."]}}